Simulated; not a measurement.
{"formula": "BaTeS3", "space_group": "Pnma", "property": "point defect", "of": {"defect": "Cl on S's site", "site": ["S", "4c", 0.1309, 0.25, 0.5556]}, "method": {"name": "HSE06 supercell at one k-point, with the atoms held where r²SCAN+rVV10 left them after a search in PBEsol, and corrected for its size", "program": "VASP 6.6.1, with our DFT code for the band gap and the permittivities, and pydefect 0.10.1 for the correction"}, "notes": ["Charges from +1 to −1 were calculated, in a supercell of 60 atoms whose images lie 10.2 Å apart. There, at one mean-value k-point, away from Γ, VASP relaxed eleven defect structures with PBEsol, and then, with r²SCAN+rVV10, the best at each charge that the defect held. A relaxation stops, often at its first step in the second functional, once it is predicted to gain under 4 meV more in the first or 8 meV in the second, and that gain is counted. One that runs out of steps may have up to 50 meV left. The size correction (after Kumagai and Oba) uses a static permittivity of 11.0 to 17.4 by axis. Of two sites it is on the one that is lowest at a charge of +1, by 0.01 eV in PBEsol. Its other charges were started only there, and on another site its levels may differ.", "Only the nearest neighbours are listed, so longer bonds may be left out.", "The remaining notes are on the crystal's structure and ground state.", "The gap in r²SCAN+rVV10 is typically 20 to 30% too narrow, by our tests."], "caution": "Some of these results are doubtful; see the notes after them.", "structure": {"cell": {"a": 7.435, "b": 6.912, "c": 10.981}, "sites": [["Ba", "4c", 0.245, 0.25, 0.0869], ["Te", "4c", 0.4767, 0.25, 0.7552], ["S", "4c", 0.1309, 0.25, 0.5556], ["S", "8d", 0.1232, 0.514, 0.8416]], "relaxed_in": "r²SCAN+rVV10", "starting_structure": "a calculated one from the Materials Project"}, "values": {"host_band_gap_eV": 2.68, "stable_charges": [1, 0, -1], "transition_levels": [{"charges": "+1/0", "above_valence_band_eV": 1.46, "below_conduction_band_eV": 1.22}, {"charges": "0/-1", "above_valence_band_eV": 1.65, "below_conduction_band_eV": 1.04}]}, "ground_state": {"method": "r²SCAN+rVV10", "program": "our DFT code", "energy_above_hull_meV_per_atom": 0, "magnetic_order": "none"}, "notes_on_the_results": {"notes": ["VASP then ran HSE06 on three of the defect's structures and on the perfect cell, with the atoms held. Those are the states that were stable in r²SCAN or might become so, and the hybrid hasn't tested any other charge. The valence-band top is the perfect cell's highest level, moved by r²SCAN's step from its k-point to the true top, and the gap of 2.7 eV is HSE06's by our DFT code. These values leave out spin–orbit coupling, which narrows the ground state's gap by 0.03 eV.", "As the Fermi level rises through the gap, the defect's charge goes from +1 to 0, then −1. (+1/0) lies 1.46 eV above the valence-band top and 1.22 eV below the conduction-band bottom. (0/−1) lies 1.65 eV above the valence-band top and 1.04 eV below the conduction-band bottom.", "Counting from the valence-band top, the study from r²SCAN+rVV10's energies, in the same gap, has (+1/0) at 1.39 eV; (0/−1) at 1.68 eV.", "At a charge of +1, it has 2 Te at 2.79 to 3.45 Å, 3 Ba at 3.22 to 3.77 Å and 2 S at 3.32 to 3.38 Å, where S had 2 Te at 2.37 to 3.38 Å, 3 Ba at 3.27 to 3.59 Å and 2 S at 3.39 Å. At a charge of 0, with one unpaired electron and 58% of the atoms' spin on one Te, it has 2 Te at 3.09 to 3.47 Å, 2 S at 3.14 to 3.17 Å and 3 Ba at 3.16 to 3.64 Å, where S had 2 Te at 2.37 to 3.38 Å and 3 Ba at 3.27 to 3.59 Å, and lies 0.4 Å off the site. At a charge of −1, it has 2 S at 3.00 to 3.02 Å, 3 Ba at 3.16 to 3.55 Å and 2 Te at 3.36 to 3.40 Å, where S had 2 Te at 2.37 to 3.38 Å and 3 Ba at 3.27 to 3.59 Å, and lies 0.6 Å off the site.", "The charge 0 is stable by only 0.09 eV, which is within this method's error, so it may not be stable at all. HSE06 often makes so wide a gap too narrow, by a few tenths of an eV or, in the widest, by over 2 eV, so levels may lie further from one edge or both than is given, and one just inside the true gap may be missed."], "on_the_method": {"known_error": "Twenty donors' levels were 0.13 eV from measured ones on average, but the eight deeper than 0.1 eV were 0.3 off and the worst 1.2."}}, "run_times": {"this_property": ["Our DFT code, r²SCAN single point, 2 runs (20 atoms): 11 s (24 k-points) and 19 s (72 k-points) on 4 vCPUs (AMD EPYC).", "Our DFT code, r²SCAN single point with band energies, 2 runs (20 atoms, 24 k-points): 7 s (bands at 16 k-points) and 10 s (bands at 44 k-points) on 16 vCPUs (AMD EPYC).", "Our DFT code, r²SCAN single point with band energies (20 atoms, 24 k-points, bands at 14 k-points): 16 s on 4 vCPUs (AMD EPYC).", "Our DFT code, HSE06 single point with band energies (20 atoms, 24 k-points, bands at 3 k-points): 2.4 min on 32 vCPUs (AMD EPYC).", "Our DFT code, r²SCAN single point with band energies (20 atoms, 54 k-points, bands at 4 k-points): 27 s on 4 vCPUs (AMD EPYC).", "Our DFT code, r²SCAN DFPT Γ-point phonons, permittivity and Born charges with their ground state (20 atoms, 36 k-points, 75-point k-mesh for the density and further k-points of its own for the field's response): 2.1 min on 16 vCPUs (AMD EPYC).", "Our DFT code, r²SCAN DFPT Γ-point phonons with their ground state (20 atoms, 96 k-points): 2.2 min on 16 vCPUs (AMD EPYC).", "pydefect, finite-size charge corrections, 12 runs: 2 s each on 4 vCPUs, summing to 24 s.", "Its runs, timed or not, include those on the perfect crystal, and the semilocal search for the defect's structures."]}}